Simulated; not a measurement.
{"material": "amorphous InGaZnO₄", "defect": "Sr in place of In", "method": "These results are calculated by density functional theory, in the hybrid HSE06 unless a key names another functional. The film is modelled by 6 periodic cells, with no surface, which were chosen from 8 for a low energy and a wide gap. First the learned potential PET-MAD-S 1.6 quenched them from the melt at about 60 K/ps, with springs to keep hot anions from pairing. r²SCAN then aged each by keeping whichever of over 100 local disturbances lowered it, and r²SCAN+rVV10 relaxed it to zero stress. Plain r²SCAN then relaxed its atoms once more. Each site is a random In atom of a cell. The film only relaxes about the defect, and isn't melted or annealed with it, so an impurity that was there during growth may be bonded otherwise. Our plane-wave PAW DFT code relaxed each charge at fixed volume and spin, first in r²SCAN (500 eV) from distorted starts and from the neighbouring charges' structures, and then in HSE06 (450 eV) from the best of those, at the k-point (¼, ¼, ¼), with Γ too for the band edges. Spin–orbit coupling and zero-point motion are left out. Charged cells have Kumagai and Oba's correction, and vertical levels that of Gake et al., both in our own code, with the film's dielectric constants from perturbation theory in r²SCAN, at Γ in one to three of its cells.", "known_error": "In our tests, mostly on vacancies, H and main-group guests in oxides and nitrides, a site's thermodynamic level in HSE06 moved by 0.05 eV in VASP at the same structures (root mean square), by 0.2 in a cell four times as large, and by 0.2 with 60% more starts, which moved a mean of six sites by 0.1. Most hardly moved, and a few by 1 eV or more. Those starts moved HSE06's vertical levels by 0.4 eV, and formation energies in both HSE06 and r²SCAN by 0.2, apart from two sites in Si₃N₄. Where we compared them, HSE06's gaps of such cells lay from about 1.5 eV under measured ones (SiO₂ and AlN) to about 1 over (Nb₂O₅), so whether a level near an edge is in a real film's gap isn't settled.", "check_against_measurements": "In HSE06, eleven vertical levels in amorphous oxides were 0.9 eV from measured absorption, photoemission and detrapping energies (root mean square), which misses our bar of 0.6, though an absorption also has the attraction that these leave out. The error in a change was 1.2 eV, against 2.1 for predicting none. HSE06's thermodynamic levels in two silicate glasses failed against redox potentials in melts: under 80% of pairs were in order, and changes were worse than predicting none. A melt compensates each charge and these cells don't, and the errors follow the defect's charge, by about 1 eV for each unit.", "definitions": "A level is the Fermi level at which two relaxed charges are equal in energy, whatever barrier lies between them. A vertical level keeps the atoms of its first charge, and has no attraction between electron and hole. Each method's edges are its own highest filled and lowest empty levels of the same cell with nothing added. They can be tail states, and they and the film's own traps can lie on the miscoordinated atoms that a fast quench leaves. U is the level at which a charge gains an electron less that at which it loses one. It is given only at sites where every carrier is on or beside the defect, and the spin on the Sr changes in both steps with no bond between anions made or broken, so its mean needn't be the difference of the mean levels. A carrier counts as spread if under about half of it lies in a sphere of 15 atoms' volume. So small a cell can't hold a shallow, hydrogen-like state. A state with no unpaired electron is spin-restricted. Each method has its own state of each charge, which is the lowest that it found, except that one with a spread carrier has to be 0.7 eV lower to count, and one with a carrier trapped elsewhere 0.5 eV. Charges that weren't tried can be lower, as the film itself can trap further carriers. A bond is any contact within 0.45 Å of the covalent radii's sum that no third atom bridges at over 80°. Formation energies have the Fermi level at the method's own valence edge, and exchange atoms with fcc Sr and tetragonal In. They leave out what the glass itself gained, where undoing the defect shows a gain. If the Sr held all the change, its formal valence would be the charge plus 3. An atom's spin or share is that in its Voronoi cell.", "charges_tried": ["0", "−1"], "site": "6 of 6", "place_angstrom": [10.63, 9.72, 3.07], "bonds_of_the_In_that_was_there_in_r2scan": "O at 2.04, O at 2.06, O at 2.08, O at 2.20, O at 2.29 Å", "the_host_cells_atoms_by_number_of_bonds_in_r2scan": {"Ga": {"4": 10, "5": 4, "6": 1}, "In": {"5": 8, "6": 7}, "O": {"3": 29, "4": 31}, "Zn": {"3": 1, "4": 10, "5": 4}}, "structure_before_relaxing_made_from_the_r2scan_host": {"lattice_angstrom": [[10.852, 0.009, 0.116], [0.005, 11.096, 0.023], [0.115, 0.02, 10.898]], "positions_angstrom": {"Ga1": [1.98, 8.16, 0.97], "Ga2": [5.51, 4.21, 3.62], "Ga3": [10.78, 1.68, 2.45], "Ga4": [3.16, 4.22, 8.77], "Ga5": [2.85, 0.72, 4.8], "Ga6": [7.01, 8.14, 6.9], "Ga7": [9.15, 3.21, 10.74], "Ga8": [-0.01, 5.17, 2.72], "Ga9": [3.76, 7.09, 9.47], "Ga10": [5.55, 5.18, 7.57], "Ga11": [4.86, 7.73, 2.02], "Ga12": [4.9, 6.99, 5.09], "Ga13": [1.64, 10.48, 9.37], "Ga14": [3.97, 1.52, 7.95], "Ga15": [0.06, 2.41, 5.04], "In16": [0.74, 5.44, 10.12], "In17": [9.33, 0.13, 10.84], "In18": [3.83, 9.48, 6.91], "In19": [6.89, 8.58, 10.39], "In20": [1.81, 6.89, 6.87], "In21": [9.7, 8.4, 8.48], "In22": [9.42, 7.43, 0.89], "In23": [0.25, 2.29, 8.01], "In24": [7.03, 9.74, 2.78], "In25": [8.84, 0.07, 5.67], "In26": [7.78, 1.88, 2.81], "In27": [2.65, 11.22, 1.82], "In28": [6.36, 1.34, 10.68], "In29": [6.59, 5.05, 0.94], "O30": [7.24, 0.03, 4.24], "O31": [2.4, 2.44, 8.46], "O32": [6.36, 2.83, 1.26], "O33": [9.89, 6.07, 4.13], "O34": [5.69, 9.21, 1.35], "O35": [6.45, 10.56, 9.72], "O36": [4.61, 5.48, 9.2], "O37": [4.25, 0.77, 0.54], "O38": [7.52, 0.29, 1.38], "O39": [4.84, 8.38, 10.06], "O40": [3.23, 7.75, 5.34], "O41": [2.32, 6.85, 10.66], "O42": [8.4, 1.73, 9.76], "O43": [2.53, 4.11, 10.57], "O44": [-0.14, 0.96, 6.41], "O45": [4.26, 1.05, 6.19], "O46": [8.71, 8.5, 2.8], "O47": [10.74, 3.49, 9.83], "O48": [7.59, 7.55, 8.59], "O49": [2.96, 8.03, 8.11], "O50": [9.97, 6.67, 9.68], "O51": [7.92, 4.44, 10.33], "O52": [2.38, 10.36, 5.8], "O53": [7.41, 1.24, 6.77], "O54": [4.79, 6.08, 1.21], "O55": [9.07, 9.21, 10.45], "O56": [1.63, 5.49, 5.31], "O57": [1.62, 2.02, 1.53], "O58": [10.26, 9.62, 5.09], "O59": [10.41, 0.04, 1.59], "O60": [4.02, 0.57, 3.37], "O61": [1.85, 5.41, 2.53], "O62": [0.33, 8.14, 1.71], "O63": [2.05, 2.44, 4.96], "O64": [2.31, 9.88, 11.06], "O65": [9.35, 2.55, 1.52], "O66": [4.03, 3.65, 2.54], "O67": [5.84, 9.59, 6.77], "O68": [3.09, 8.12, 2.42], "O69": [3.36, 10.88, 8.65], "O70": [6.24, 2.58, 4.07], "O71": [5.53, 6.85, 6.8], "O72": [7.85, 7.39, 5.49], "O73": [10.42, 3.55, 6.54], "O74": [10.58, 7.14, 6.85], "O75": [5.79, 7.75, 3.66], "O76": [4.19, 3.95, 7.16], "O77": [1.3, 11.23, 3.43], "O78": [8.48, 9.68, 7.24], "O79": [10.24, 5.44, 1.14], "O80": [9.61, 1.44, 4.08], "O81": [7.25, 4.56, 7.67], "O82": [7.41, 6.98, 0.69], "O83": [0.5, 0.83, 9.68], "O84": [4.46, 5.23, 4.71], "O85": [0.61, 9.52, 8.22], "O86": [7.01, 5.08, 3.0], "O87": [1.76, 5.32, 8.25], "O88": [5.48, 2.07, 8.86], "O89": [0.21, 3.41, 3.37], "Zn90": [6.93, 10.81, 7.91], "Zn91": [4.45, 10.25, 10.31], "Zn92": [3.23, 5.01, 1.14], "Zn93": [7.74, 6.73, 3.68], "Zn94": [10.51, 5.32, 5.87], "Zn95": [1.59, 2.38, 10.54], "Zn96": [7.19, 2.69, 8.01], "Zn97": [9.67, 7.8, 5.23], "Zn98": [2.2, 3.36, 3.05], "Zn99": [2.99, 4.13, 5.66], "Zn100": [5.96, 1.13, 5.34], "Zn101": [0.63, 10.22, 6.4], "Zn102": [4.82, 1.91, 2.2], "Zn103": [8.26, 5.74, 8.96], "Zn104": [2.43, 6.71, 3.83], "Sr105": [10.63, 9.72, 3.07]}}, "gap_in_hse06_ev": 2.77, "gap_in_r2scan_ev": 1.54, "levels": [{"charges": "0/−1", "above_valence_edge_in_hse06_ev": 0.67, "below_conduction_edge_in_hse06_ev": 2.1, "above_valence_edge_in_r2scan_ev": 0.32, "notes_on_hse06": ["Here the spin changes on the atoms beside the Sr, and hardly on the Sr itself."]}], "vertical_levels": [{"from_charge": "0", "to_charge": "−1", "above_valence_edge_in_hse06_ev": 2.28, "below_conduction_edge_in_hse06_ev": 0.49}], "states_in_hse06": [{"charge": "0", "unpaired_electrons": 1, "carriers": "on or beside the defect", "lowest_of_the_charges_tried_at_fermi_levels": "below 0.67 eV", "formation_energy_in_r2scan_ev": -0.83, "bonds_of_the_added_Sr": "O at 2.43, O at 2.44, O at 2.49, O at 2.53, O at 2.65, O at 2.75, O at 2.79, O at 2.96 Å", "atoms_with_most_spin": [{"atom": "O77", "spin": 0.77, "from_the_added_atom_angstrom": 2.6, "bonds": "Ga at 2.01, In at 2.31, Sr at 2.65 Å"}, {"atom": "O57", "spin": 0.11, "from_the_added_atom_angstrom": 4.7, "bonds": "Ga at 1.93, Zn at 1.95, Zn at 2.05, In at 2.25 Å"}], "other_minima": [{"uncorrected_energy_over_this_in_hse06_ev": -0.45, "unpaired_electrons": 1, "carriers": "some trapped elsewhere in the film"}, {"uncorrected_energy_over_this_in_hse06_ev": -0.45, "unpaired_electrons": 1, "carriers": "some trapped elsewhere in the film"}], "unpaired_electrons_tried_in_either_method": [1], "starts": {"HSE06": 4, "r²SCAN": 13}, "largest_force_ev_per_angstrom": 0.028, "relaxed_positions_of_atoms_that_moved_over_0.15_angstrom": {"Ga1": [1.94, 8.22, 0.76], "Ga3": [10.65, 1.01, 2.55], "Ga4": [3.23, 4.18, 8.96], "Ga8": [0.16, 5.33, 2.74], "Ga11": [4.89, 7.92, 2.03], "Ga12": [4.72, 6.9, 5.18], "Ga15": [0.02, 2.55, 5.03], "In20": [1.77, 6.81, 7.01], "In24": [7.75, 9.88, 2.51], "In27": [2.85, 10.91, 1.76], "O30": [7.4, 0.07, 4.08], "O31": [2.37, 2.51, 8.17], "O33": [10.45, 6.36, 4.25], "O34": [6.12, 9.13, 1.45], "O38": [7.43, 0.46, 1.21], "O39": [4.81, 8.41, 10.22], "O40": [2.97, 7.46, 5.31], "O41": [2.44, 6.76, 10.7], "O43": [2.6, 3.91, 10.72], "O46": [8.58, 8.04, 2.83], "O52": [2.42, 10.19, 5.65], "O54": [4.8, 6.2, 1.32], "O56": [1.64, 5.08, 5.78], "O57": [1.47, 1.58, 1.66], "O59": [9.82, -0.43, 1.84], "O61": [1.95, 5.85, 2.54], "O62": [0.37, 8.12, 1.54], "O63": [2.0, 2.26, 5.0], "O64": [2.26, 9.92, 10.86], "O65": [9.47, 2.32, 1.47], "O66": [3.88, 3.63, 2.58], "O68": [3.18, 8.76, 2.09], "O72": [7.84, 7.23, 5.49], "O73": [10.27, 3.58, 6.57], "O75": [5.5, 7.7, 3.78], "O76": [4.29, 3.87, 7.35], "O82": [7.52, 6.84, 0.32], "O84": [4.44, 5.09, 4.83], "O87": [1.88, 5.34, 8.48], "O89": [0.4, 3.64, 3.48], "Zn91": [4.45, 10.3, 10.13], "Zn93": [7.31, 6.81, 3.67], "Zn95": [1.41, 2.37, 10.77], "Zn97": [9.48, 7.95, 4.93], "Zn98": [2.14, 2.95, 3.03], "Zn99": [2.76, 3.62, 6.22], "Zn100": [6.06, 1.06, 5.25], "Zn103": [8.24, 5.83, 9.22], "Zn104": [2.6, 5.62, 4.25], "Sr105": [12.16, 8.48, 3.87]}}, {"charge": "−1", "unpaired_electrons": 0, "lowest_of_the_charges_tried_at_fermi_levels": "above 0.67 eV", "formation_energy_in_r2scan_ev": -0.51, "correction_included_in_hse06_ev": 0.14, "bonds_of_the_added_Sr": "O at 2.43, O at 2.44, O at 2.46, O at 2.48, O at 2.57, O at 2.76, O at 2.80, O at 3.06 Å", "other_minima": [{"uncorrected_energy_over_this_in_hse06_ev": 0.12, "unpaired_electrons": 0}], "unpaired_electrons_tried_in_either_method": [0], "starts": {"HSE06": 3, "r²SCAN": 8}, "largest_force_ev_per_angstrom": 0.018, "relaxed_positions_of_atoms_that_moved_over_0.15_angstrom": {"Ga1": [1.95, 8.23, 0.78], "Ga3": [10.93, 0.66, 2.76], "Ga4": [3.17, 4.16, 8.94], "Ga5": [2.9, 0.55, 4.78], "Ga8": [0.15, 5.34, 2.74], "Ga11": [4.89, 7.89, 2.04], "Ga12": [4.72, 6.89, 5.19], "In18": [3.84, 9.52, 7.06], "In20": [1.77, 6.79, 6.99], "In24": [7.73, 9.85, 2.52], "In26": [7.89, 1.92, 2.68], "In27": [2.93, 10.91, 1.84], "O30": [7.43, 0.06, 4.08], "O31": [2.33, 2.51, 8.12], "O33": [10.43, 6.36, 4.27], "O34": [6.1, 9.12, 1.46], "O38": [7.43, 0.42, 1.2], "O40": [2.96, 7.4, 5.27], "O42": [8.42, 1.74, 9.6], "O43": [2.52, 3.92, 10.7], "O46": [8.58, 8.03, 2.84], "O52": [2.42, 10.13, 5.76], "O56": [1.65, 5.04, 5.78], "O57": [1.45, 1.59, 1.67], "O59": [9.83, -0.47, 1.9], "O61": [1.96, 5.79, 2.53], "O62": [0.37, 8.1, 1.56], "O63": [1.98, 2.2, 4.94], "O64": [2.27, 9.94, 10.9], "O65": [9.44, 2.29, 1.3], "O66": [3.89, 3.59, 2.59], "O68": [3.21, 8.72, 2.09], "O70": [6.3, 2.53, 3.94], "O72": [7.81, 7.21, 5.52], "O73": [10.25, 3.55, 6.54], "O75": [5.52, 7.69, 3.78], "O76": [4.24, 3.86, 7.33], "O77": [1.54, 10.88, 3.44], "O80": [9.78, 1.47, 4.04], "O82": [7.51, 6.86, 0.35], "O84": [4.48, 5.07, 4.81], "O87": [1.84, 5.35, 8.47], "O89": [0.37, 3.67, 3.5], "Zn93": [7.33, 6.81, 3.68], "Zn95": [1.23, 2.43, 10.88], "Zn97": [9.49, 7.92, 5.05], "Zn98": [2.1, 2.96, 2.99], "Zn99": [2.73, 3.53, 6.19], "Zn100": [5.99, 1.02, 5.16], "Zn103": [8.22, 5.84, 9.16], "Zn104": [2.62, 5.58, 4.25], "Sr105": [12.14, 8.5, 3.91]}}]}